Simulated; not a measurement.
{"formula": "SCl2", "space_group": "P2_12_12_1", "property": "phonon spectrum", "method": {"name": "harmonic phonons by finite displacements in r²SCAN+rVV10", "program": "The DFT code for the forces and phonopy 4.13 for the interpolation, with our own scripts for the force constants and sums", "known_error": "In our tests of r²SCAN on insulators without moments, the highest optical frequency at Γ, without any longitudinal shift, was typically 1.3% from the measured one (91 crystals) and the entropy at 298 K 1.2% (62), with nine in ten within about 6 and 4%, but one soft polar mode was 30% too low."}, "notes": ["The force constants are from frozen waves at 8 distinct wavevectors, on a superlattice that is at least 7 Å across.", "The LO–TO splitting is from Born charges and ε∞ found by perturbation theory with r²SCAN.", "The optical frequencies at Γ are without the shift of the longitudinal modes.", "The sums over the modes are given whether or not the crystal survives to each temperature, and leave out anharmonicity and thermal expansion.", "The low modes, which move whole molecules or free atoms against one another, weren't tested against measurement.", "An instability between the calculated wavevectors could be missed, as could a weak one to a uniform strain.", "The Debye temperature is that of a Debye spectrum with the same mean frequency, and can lie far from the usual one, which rests on the sound waves.", "The dispersion's lines are in the reciprocal axes of the conventional cell, and run from Γ up to the wave that doubles the primitive cell. A point with * is interpolated, which is least sure for the lowest branches, and can make a real mode imaginary. At ζ = 0 the longitudinal modes have their shift for that direction. On a superlattice under 10 Å across, a low mode with * can be off by half or more, as one was in our test of HfVGe.", "Wavevectors q are in the reciprocal axes of the conventional cell.", "The remaining notes are on the crystal's structure and ground state.", "In a crystal of molecules, the gap in r²SCAN+rVV10 was typically 35 to 45% narrower than by G₀W₀ in our tests."], "caution": "Some of these results are doubtful; see the notes after them.", "structure": {"cell": {"a": 3.935, "b": 9.08, "c": 16.913}, "sites": [["S", "4a", 0.1292, 0.2088, 0.3552], ["S", "4a", 0.2342, 0.3031, 0.8096], ["Cl", "4a", 0.0227, 0.52, 0.0917], ["Cl", "4a", 0.0288, 0.2974, 0.921], ["Cl", "4a", 0.0585, 0.4982, 0.7669], ["Cl", "4a", 0.0684, 0.8646, 0.0734]], "relaxed_in": "r²SCAN+rVV10", "starting_structure": "a calculated one from the Materials Project"}, "values": {"has_imaginary_modes": false, "highest_frequency_cm-1": 514, "optical_frequencies_at_gamma_cm-1": [26, 32, 33, 34, 42, 47, 52, 54, 56, 61, 65, 65, 67, 68, 70, 72, 74, 76, 80, 80, 82, 83, 88, 90, 92, 96, 97, 97, 99, 101, 102, 107, 108, 118, 120, 123, 125, 127, 129, 139, 140, 159, 163, 168, 168, 211, 211, 212, 212, 216, 217, 219, 220, 428, 434, 437, 461, 470, 471, 472, 472, 484, 491, 491, 495, 508, 508, 511, 513], "highest_longitudinal_frequency_at_gamma_cm-1": 514, "frequencies_at_zone_boundary_cm-1": {"q = (0, 0, 1/2)": [15, 15, 19, 19, 30, 30, 36, 36, 48, 48, 54, 54, 62, 62, 67, 67, 71, 71, 76, 76, 77, 77, 82, 82, 85, 85, 92, 92, 95, 95, 99, 99, 101, 101, 108, 108, 118, 118, 123, 123, 129, 129, 140, 140, 161, 161, 168, 168, 211, 211, 212, 212, 216, 216, 220, 220, 432, 432, 460, 460, 470, 470, 472, 472, 486, 486, 495, 495, 509, 509, 512, 512], "q = (0, 1/2, 0)": [25, 25, 32, 32, 45, 45, 49, 49, 51, 51, 52, 52, 53, 53, 65, 65, 72, 72, 75, 75, 76, 76, 78, 78, 80, 80, 86, 86, 97, 97, 101, 101, 107, 107, 109, 109, 116, 116, 118, 118, 135, 135, 136, 136, 162, 162, 164, 164, 209, 209, 210, 210, 219, 219, 221, 221, 430, 430, 446, 446, 473, 473, 475, 475, 487, 487, 498, 498, 509, 509, 512, 512], "q = (0, 1/2, 1/2)": [30, 30, 32, 32, 39, 39, 42, 42, 53, 53, 57, 57, 58, 58, 62, 62, 71, 71, 72, 72, 77, 77, 80, 80, 81, 81, 85, 85, 98, 98, 99, 99, 107, 107, 108, 108, 116, 116, 117, 117, 135, 135, 135, 135, 162, 162, 164, 164, 209, 209, 210, 210, 219, 219, 221, 221, 436, 436, 442, 442, 474, 474, 474, 474, 487, 487, 497, 497, 510, 510, 512, 512], "q = (1/2, 1/2, 0)": [49, 49, 51, 51, 58, 58, 59, 59, 62, 62, 65, 65, 70, 70, 72, 72, 78, 78, 78, 78, 87, 87, 88, 88, 91, 91, 92, 92, 95, 95, 98, 98, 107, 107, 107, 107, 116, 116, 116, 116, 124, 124, 126, 126, 149, 149, 151, 151, 212, 212, 212, 212, 217, 217, 218, 218, 426, 426, 428, 428, 470, 470, 470, 470, 482, 482, 482, 482, 506, 506, 506, 506], "q = (1/2, 1/2, 1/2)": [51, 51, 51, 51, 58, 58, 58, 58, 64, 64, 64, 64, 71, 71, 71, 71, 78, 78, 78, 78, 87, 87, 87, 87, 92, 92, 92, 92, 96, 96, 96, 96, 108, 108, 108, 108, 116, 116, 116, 116, 125, 125, 125, 125, 150, 150, 150, 150, 212, 212, 212, 212, 218, 218, 218, 218, 427, 427, 427, 427, 470, 470, 470, 470, 482, 482, 482, 482, 506, 506, 506, 506], "q = (1/2, 0, 0)": [53, 53, 54, 54, 60, 60, 61, 61, 65, 65, 67, 67, 70, 70, 72, 72, 75, 75, 82, 82, 83, 83, 86, 86, 91, 91, 92, 92, 94, 94, 99, 99, 104, 104, 108, 108, 113, 113, 120, 120, 120, 120, 128, 128, 144, 144, 156, 156, 210, 210, 213, 213, 218, 218, 218, 218, 425, 425, 428, 428, 470, 470, 471, 471, 481, 481, 482, 482, 505, 505, 507, 507], "q = (1/2, 0, 1/2)": [53, 53, 56, 56, 60, 60, 60, 60, 64, 64, 69, 69, 70, 70, 70, 70, 76, 76, 82, 82, 84, 84, 87, 87, 91, 91, 92, 92, 96, 96, 98, 98, 104, 104, 108, 108, 113, 113, 120, 120, 120, 120, 128, 128, 144, 144, 156, 156, 210, 210, 213, 213, 218, 218, 218, 218, 426, 426, 428, 428, 470, 470, 471, 471, 481, 481, 482, 482, 505, 505, 507, 507]}, "dispersion_cm-1": {"(ζ, 0, 0)": {"ζ = 0": [0, 0, 0, 26, 32, 33, 34, 42, 47, 52, 54, 56, 61, 65, 66, 67, 68, 70, 72, 74, 76, 80, 80, 82, 83, 88, 90, 93, 95, 97, 98, 99, 101, 102, 108, 108, 118, 120, 124, 125, 127, 129, 139, 140, 159, 163, 168, 169, 211, 211, 212, 212, 216, 218, 219, 220, 428, 434, 437, 464, 471, 471, 472, 472, 484, 491, 491, 495, 508, 508, 511, 514], "ζ = 1/4*": [34, 36, 40, 43, 44, 45, 51, 52, 53, 58, 61, 62, 67, 69, 70, 73, 74, 76, 77, 77, 79, 82, 83, 83, 83, 85, 88, 92, 96, 96, 98, 100, 102, 102, 110, 110, 114, 115, 121, 122, 125, 125, 134, 137, 152, 155, 163, 163, 210, 211, 212, 213, 216, 218, 218, 220, 423, 430, 432, 447, 469, 470, 472, 472, 481, 486, 486, 490, 505, 506, 509, 511], "ζ = 1/2": [53, 53, 54, 54, 60, 60, 61, 61, 65, 65, 67, 67, 70, 70, 72, 72, 75, 75, 82, 82, 83, 83, 86, 86, 91, 91, 92, 92, 94, 94, 99, 99, 104, 104, 108, 108, 113, 113, 120, 120, 120, 120, 128, 128, 144, 144, 156, 156, 210, 210, 213, 213, 218, 218, 218, 218, 425, 425, 428, 428, 470, 470, 471, 471, 481, 481, 482, 482, 505, 505, 507, 507]}, "(0, ζ, 0)": {"ζ = 0": [0, 0, 0, 26, 32, 33, 34, 42, 47, 52, 54, 57, 61, 65, 65, 67, 69, 70, 72, 74, 76, 80, 80, 82, 83, 88, 90, 92, 96, 97, 97, 99, 101, 103, 107, 108, 118, 120, 123, 125, 127, 129, 139, 140, 159, 163, 168, 168, 211, 211, 212, 212, 216, 217, 219, 220, 428, 434, 437, 461, 470, 471, 472, 473, 484, 491, 495, 501, 508, 510, 511, 513], "ζ = 1/4*": [14, 17, 28, 30, 36, 39, 40, 42, 47, 54, 56, 56, 59, 62, 63, 63, 69, 71, 71, 75, 78, 78, 79, 81, 82, 87, 88, 88, 97, 97, 99, 100, 103, 104, 108, 109, 117, 119, 120, 122, 130, 131, 138, 139, 160, 163, 166, 167, 210, 210, 211, 211, 218, 218, 220, 221, 428, 433, 440, 455, 471, 473, 474, 474, 485, 489, 496, 500, 509, 510, 511, 513], "ζ = 1/2": [25, 25, 32, 32, 45, 45, 49, 49, 51, 51, 52, 52, 53, 53, 65, 65, 72, 72, 75, 75, 76, 76, 78, 78, 80, 80, 86, 86, 97, 97, 101, 101, 107, 107, 109, 109, 116, 116, 118, 118, 135, 135, 136, 136, 162, 162, 164, 164, 209, 209, 210, 210, 219, 219, 221, 221, 430, 430, 446, 446, 473, 473, 475, 475, 487, 487, 498, 498, 509, 509, 512, 512]}, "(0, 0, ζ)": {"ζ = 0": [0, 0, 0, 26, 33, 33, 34, 42, 47, 52, 54, 56, 61, 65, 65, 68, 68, 70, 72, 74, 76, 80, 82, 83, 83, 88, 90, 92, 95, 97, 97, 99, 101, 102, 107, 108, 118, 120, 123, 126, 127, 129, 139, 141, 159, 163, 168, 168, 211, 211, 212, 212, 216, 217, 219, 220, 428, 437, 458, 461, 470, 471, 472, 472, 484, 491, 491, 496, 508, 510, 511, 513], "ζ = 1/4*": [8, 10, 15, 22, 28, 34, 35, 45, 45, 49, 51, 58, 60, 64, 66, 68, 70, 71, 72, 76, 77, 79, 82, 83, 83, 87, 91, 92, 95, 96, 97, 100, 101, 102, 108, 108, 118, 119, 123, 125, 128, 129, 139, 140, 160, 163, 168, 168, 211, 211, 212, 212, 216, 217, 219, 220, 429, 436, 458, 461, 470, 471, 472, 472, 484, 488, 493, 496, 508, 510, 512, 513], "ζ = 1/2": [15, 15, 19, 19, 30, 30, 36, 36, 48, 48, 54, 54, 62, 62, 67, 67, 71, 71, 76, 76, 77, 77, 82, 82, 85, 85, 92, 92, 95, 95, 99, 99, 101, 101, 108, 108, 118, 118, 123, 123, 129, 129, 140, 140, 161, 161, 168, 168, 211, 211, 212, 212, 216, 216, 220, 220, 432, 432, 460, 460, 470, 470, 472, 472, 486, 486, 495, 495, 509, 509, 512, 512]}}, "density_of_states": {"bin_width_cm-1": 40, "percent_of_modes": [4, 25, 26, 10, 2, 11, 0, 0, 0, 0, 4, 7, 11]}, "mean_frequency_cm-1": 189, "mean_frequency_by_element_cm-1": {"S": 241, "Cl": 163}, "debye_temperature_of_the_mean_frequency_K": 362, "widest_gap_cm-1": 202, "branch_groups": [{"branches": 48, "range_cm-1": [0, 169], "kinetic_energy_percent": {"Cl": 70, "S": 30}}, {"branches": 8, "range_cm-1": [209, 221], "kinetic_energy_percent": {"Cl": 84, "S": 16}}, {"branches": 16, "range_cm-1": [423, 514], "kinetic_energy_percent": {"S": 53, "Cl": 47}}], "zero_point_energy_meV_per_atom": 35.1, "vibrational_free_energy_meV_per_atom": {"50 K": 34, "100 K": 28, "200 K": 5, "298 K": -29, "600 K": -173, "1000 K": -423}, "vibrational_entropy_J_per_K_mol_atoms": {"50 K": 6.5, "100 K": 15.7, "200 K": 28.4, "298 K": 37.0, "600 K": 53.5, "1000 K": 66.0}, "isochoric_heat_capacity_J_per_K_mol_atoms": {"50 K": 10.2, "100 K": 16.0, "200 K": 20.6, "298 K": 22.5, "600 K": 24.2, "1000 K": 24.7}, "isochoric_specific_heat_at_298_K_J_per_g_K": 0.656, "mean_on_site_force_constant_N_per_m": {"S": 170, "Cl": 98}, "rms_displacement_along_one_axis_at_298_K_Å": {"S": 0.174, "Cl": 0.192}, "rms_displacement_along_one_axis_at_0_K_Å": {"S": 0.066, "Cl": 0.072}, "rms_displacement_by_axis_at_298_K_Å": {"S": {"a": 0.178, "b": 0.166, "c": 0.177}, "Cl": {"a": 0.214, "b": 0.176, "c": 0.182}}}, "ground_state": {"method": "r²SCAN+rVV10", "program": "dft", "energy_above_hull_meV_per_atom": 61, "magnetic_order": "none"}, "notes_on_the_results": {"notes": ["The zone's boundary is listed only where a wave doubles the cell. The softest mode there has 69% of its kinetic energy on Cl and 31% on S, and moves the atoms mostly along b.", "The displacements are rough, since they rest on long waves that slide layers, chains or molecules past one another.", "The remaining notes are on the crystal's structure and ground state.", "The crystal's relaxation moved far from the starting structure."]}, "run_times": {"this_property": ["r²SCAN+rVV10 single point, 165 runs: from 11 s (24 atoms, 64 k-points) to 2.0 min (48 atoms, 32 k-points) on 16 vCPUs, summing to 2.3 h.", "r²SCAN DFPT permittivity and Born charges with their ground state (24 atoms, 36 k-points, further k-points of its own for the field's response): 45 s on 16 vCPUs (Intel Xeon).", "phonopy, phonon spectrum and thermal properties from given force constants (24 atoms): 5 s on 4 vCPUs (AMD EPYC).", "phonopy, phonon density of states from given force constants (24 atoms): 3 s on 4 vCPUs (AMD EPYC).", "phonopy, phonon dispersion from given force constants (24 atoms): 2 s on 4 vCPUs (AMD EPYC).", "Together these used 38 vCPU-hours."]}}